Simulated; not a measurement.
{"formula": "Ca2SiO4", "space_group": "I4/mmm", "property": "point defect", "of": {"defect": "Al on Si's site"}, "method": {"name": "HSE06 supercell at one k-point, with the atoms held where r²SCAN left them after a search in PBEsol, and corrected for its size", "program": "VASP 6.6.1, with our DFT code for the band gap and the permittivities, and pydefect 0.10.1 for the correction", "known_error": "Only two deep acceptors' levels were checked, which were 0.06 and 0.13 eV deeper than measured; it binds localised holes less deeply than our study in r²SCAN, by up to 2 eV in the widest gaps."}, "notes": ["Charges from +1 to −1 were calculated, in a supercell of 63 atoms whose images lie 9.5 Å apart. There, at one mean-value k-point, away from Γ, VASP relaxed nine defect structures with PBEsol, and then, with r²SCAN, the best at each charge that the defect held. A relaxation stops, often at its first step in the second functional, once it is predicted to gain under 4 meV more in the first or 8 meV in the second, and that gain is counted. One that runs out of steps may have up to 50 meV left. The size correction (after Kumagai and Oba) uses a static permittivity of 11.7 to 16.3 by axis.", "Only the nearest neighbours are listed, so longer bonds may be left out.", "The remaining notes are on the crystal's structure and ground state.", "The gap in r²SCAN is typically 20 to 30% too narrow, by our tests."], "caution": "Some of these results are doubtful; see the notes after them.", "values": {"host_band_gap_eV": 6.13, "stable_charges": [0, -1], "further_charges_may_be_stable": true, "transition_levels": [{"charges": "0/-1", "above_valence_band_eV": null, "below_conduction_band_eV": null}]}, "structure": {"cell": {"a": 3.567, "c": 11.637}, "sites": [["Ca", "4e", 0, 0, 0.3538], ["Si", "2a", 0, 0, 0], ["O", "4c", 0, 0.5, 0], ["O", "4e", 0, 0, 0.1553]], "relaxed_in": "r²SCAN", "starting_structure": "a calculated one from the Materials Project"}, "ground_state": {"method": "r²SCAN", "program": "our DFT code", "energy_above_hull_meV_per_atom": 153, "magnetic_order": "none"}, "notes_on_the_results": {"notes": ["VASP then ran HSE06 on two of the defect's structures and on the perfect cell, with the atoms held. Those are the states that were stable in r²SCAN or might become so, and the hybrid hasn't tested any other charge. The valence-band top is the perfect cell's highest level, moved by r²SCAN's step from its k-point to the true top, and the gap of 6.1 eV is HSE06's by our DFT code.", "As the Fermi level rises through the gap, the defect's charge goes from 0 to −1. (0/−1) isn't settled: at a charge of 0, the study in r²SCAN, with self-interaction taken out, traps its hole, and the hybrid binds it less than that study does, and by under 0.6 eV if at all, on a structure from that study. It isn't known whether the defect can turn positive.", "Counting from the valence-band top, the study from r²SCAN's energies, in the same gap, has (0/−1) at 0.81 eV. That study's energy at a charge of 0 isn't plain r²SCAN's, whose self-interaction tends to spread a carrier. The trapped hole's energy is taken from its orbital, as calculated in the same structure without that carrier.", "At a charge of −1, it has 6 O at 1.85 to 1.92 Å, where Si had 6 O at 1.79 Å.", "With self-interaction taken out, the study in r²SCAN traps a hole 0.81 eV from the valence-band top, at a charge of 0. Methods can differ by half an eV or more on such a carrier, even on one structure.", "These further numbers aren't settled. A state at a charge of 0 isn't counted, since a carrier is bound less than in r²SCAN with its self-interaction taken out. If it is counted, then by HSE06's own states, at 0 and −1, (0/−1) lies 0.33 eV above the valence-band top.", "No starting structure put a second hole into the first one's distortion, so a state with two may lie lower than any here, which would deepen its level or add one.", "HSE06 often makes so wide a gap too narrow, by a few tenths of an eV or, in the widest, by over 2 eV, so levels may lie further from one edge or both than is given, and one just inside the true gap may be missed.", "The remaining notes are on the crystal's structure and ground state.", "The crystal lies 153 meV per atom above another structure of this formula, a measured one (COD 9014595) in space group Pnma."]}, "run_times": {"this_property": ["Our DFT code, r²SCAN single point (7 atoms, 147 k-points): 5 s on 4 vCPUs (AMD EPYC).", "Our DFT code, HSE06 single point with band energies (7 atoms, 64 k-points, bands at 2 k-points): 86 s on 16 vCPUs (AMD EPYC).", "Our DFT code, r²SCAN single point with band energies (7 atoms, 243 k-points, bands at 4 k-points): 5 s on 4 vCPUs (AMD EPYC).", "Our DFT code, r²SCAN DFPT Γ-point phonons, permittivity and Born charges with their ground state (7 atoms, 147 k-points, further k-points of its own for the field's response): 17 s on 4 vCPUs (AMD EPYC).", "pydefect, finite-size charge corrections, 14 runs: 2 to 3 s each on 4 vCPUs, summing to 31 s.", "Its runs, timed or not, include those on the perfect crystal, and the semilocal search for the defect's structures."]}}